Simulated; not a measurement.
{"formula": "SrGaMoO5", "space_group": "C2/c", "property": "surface energy and band edges", "of": {"face": "(0 0 1)", "termination": "half a plane of SrGaO, with 2 O at 1.06 Å beneath it as cut"}, "method": {"name": "r²SCAN+U (U = 2.7 eV on Mo) on a slab", "program": "dft"}, "notes": ["The cut leaves half of one plane on each side, and a face that ends in a whole plane can have very different values.", "The cut breaks 12.6 Sr–O (2.48 to 2.63 Å), 6.3 Ga–O (1.83 to 1.85 Å) and 3.1 Mo–O (1.94 Å) bonds per nm², for the two new faces together.", "In the slab, the orbitals that have a U started from the crystal's own filling. The free atoms were slightly shaken. The outer ions' other fillings weren't searched, and one may lie lower.", "The slab is bare and stoichiometric. A learned potential (PET-OMat) chose its cut and starting positions, from which r²SCAN+U relaxed it.", "The remaining notes are on the crystal's structure and ground state.", "The gap in r²SCAN+U may be too narrow, but a U on Mo or W can also open a gap in a crystal that is really a metal.", "r²SCAN+U can choose the wrong magnetic order, or give one to a crystal that really has none.", "A U can give moments to a compound with one d electron that really has none, as it does the metal SrVO₃, and VO₂, whose ions really pair."], "caution": "Some of these results are doubtful; see the notes after them.", "structure": {"cell": {"a": 6.893, "b": 9.213, "c": 7.486, "beta": 114.72}, "sites": [["Sr", "4e", 0, 0.326, 0.25], ["Ga", "4e", 0, 0.6903, 0.25], ["Mo", "4a", 0, 0, 0], ["O", "4e", 0, 0.0563, 0.25], ["O", "8f", 0.0946, 0.2046, 0.5946], ["O", "8f", 0.2049, 0.4405, 0.9069]], "relaxed_in": "r²SCAN+U (U = 2.7 eV on Mo)", "starting_structure": "a calculated one from the Alexandria database", "slab": {"atoms": 64, "thickness_A": 13.6, "surface_cell": {"a": 6.89, "b": 9.21, "gamma": 90.0}}}, "values": {"surface_energy_J_per_m2": null, "ionisation_energy_eV": null, "electron_affinity_eV": null}, "ground_state": {"method": "r²SCAN+U", "program": "dft", "energy_above_hull_meV_per_atom": 66, "magnetic_order": "antiferromagnetic"}, "notes_on_the_results": {"notes": ["The slab, or the cell that it's set against, may not have kept the crystal's state of spins and orbitals. So its figures are unreliable, and none is given as a value."], "on_the_method": {"known_error": "None applies, since it gives no value."}}, "run_times": {"this_property": ["The learned potential PET-OMat, first guess at the structure, which DFT may not use (32 atoms): 12 s on 4 vCPUs (AMD EPYC).", "The learned potential PET-OMat, screening and relaxations of candidate slabs, 5 runs: from 96 s (at most 96 atoms, 1 face) to 13 min (at most 96 atoms, 12 faces) on 16 vCPUs, summing to 30 min.", "r²SCAN+U relaxation in a fixed cell, 8 runs (spin-polarised): from 64 s (32 atoms, 30 k-points, 11 steps) to 8.9 min (96 atoms, 6 k-points, cell with vacuum, 9 steps) on 16 vCPUs, summing to 32 min.", "r²SCAN+U single point, 12 runs (spin-polarised): from 16 s (32 atoms, 30 k-points) to 12 min (128 atoms, 6 k-points, cell with vacuum) on 16 vCPUs (Intel Xeon), summing to 39 min.", "r²SCAN+U single point (128 atoms, 35 k-points, spin-polarised, cell with vacuum): 31 min on 32 vCPUs (Intel Xeon).", "r²SCAN+U single point with band energies, 2 runs (spin-polarised): 14 s (32 atoms, 3×3×3 k-mesh, bands at 1 k-point) and 6.0 min (96 atoms, 6 k-points, bands at 17 k-points, cell with vacuum) on 16 vCPUs (Intel Xeon).", "HSE06 single point with band energies (32 atoms, 3×3×3 k-mesh, bands at 4 k-points, spin-polarised): 4.8 min on 16 vCPUs (Intel Xeon).", "HSE06 single point with band energies (32 atoms, 3×3×3 k-mesh, bands at 4 k-points, spin-polarised): 61 s on 32 vCPUs (Intel Xeon).", "PBEsol+U single point, 2 runs (32 atoms, 8 k-points, spin-polarised): 15 to 17 s each on 4 vCPUs (AMD EPYC).", "PBEsol+U search for the lowest filling of the orbitals (32 atoms, 8 k-points, spin-polarised, light settings): 2.4 min on 4 vCPUs (AMD EPYC).", "HSE06 single point (64 atoms, 4 k-points, spin-polarised, cell with vacuum): 67 min on 32 vCPUs (Intel Xeon).", "Together these used 83 vCPU-hours.", "These runs were for 4 cuts of its faces together."]}}